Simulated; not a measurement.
{"formula": "RbTcF5", "space_group": "C2/c", "property": "orbital make-up of the electronic states", "method": {"name": "r²SCAN, with Löwdin's projections of the states", "program": "our DFT code", "known_error": "In our tests on 61 crystals, our DFT code and VASP agreed within 0.05 eV on a centre and 1 point on a share nine times in ten, but another choice of orbitals often changes a share by 10 to 60% of itself, and typically moves a centre by 0.1 eV, or by 0.3 for an early metal's d and 0.7 for a metal's p."}, "notes": ["Our DFT code projects the states on free atoms' orbitals, made orthogonal by Löwdin's method, and our own script averages over energy, so counts and shares are approximate.", "A shell's centre is the mean energy of the middle 80% of its filled states, over all its element's atoms, and its marks are the means around their 10% and 90% points. Its count includes its share of the bonds, so a formally empty shell has one too.", "What a shell has below the lowest energy that is counted, as in the 2s bands of N, O and F, is left out, so its count can be short.", "Energies are from the valence-band top, and states are counted down to −12 eV, or −17 for Rb 4p. A shell may have gaps between its marks, so its centre is a mean and needn't be a level. Weight in a distant band can pull a mark far out, and the centre too.", "The shares of the highest filled and the lowest empty state are means over any states that are degenerate with them. Those within 0.3 eV can differ, since a flatter band nearby can outweigh that state.", "The rest of the states lies in shells that aren't named, such as most elements' outer s, or in no orbital, as between the atoms. Most metals' empty p shells aren't projected on, so their neighbours' counts and shares take in part of that weight.", "These states are calculated without spin–orbit coupling, which would split Rb 4p.", "The remaining notes are on the crystal's structure and ground state.", "r²SCAN can choose the wrong magnetic order, or give one to a crystal that really has none."], "caution": "The crystal's structure or ground state is in some doubt; see the notes after the results.", "structure": {"cell": {"a": 7.915, "b": 7.884, "c": 7.686, "beta": 92.69}, "sites": [["Rb", "4e", 0, 0.4664, 0.25], ["Tc", "4a", 0, 0, 0], ["F", "4e", 0, 0.0726, 0.25], ["F", "8f", -0.0548, 0.2298, 0.94], ["F", "8f", 0.2366, -0.0509, 0.4953]], "relaxed_in": "r²SCAN", "starting_structure": "a calculated one from the Alexandria database"}, "values": {"filled_shells": {"Rb 4p": {"electrons_per_atom": 6.0, "centre_eV": -8.94, "lower_mark_eV": -9.1, "upper_mark_eV": -8.5}, "Tc 4d": {"electrons_per_atom": 4.5, "centre_eV": -3.63, "lower_mark_eV": -7.0, "upper_mark_eV": -0.3}, "F 2p": {"electrons_per_atom": 5.6, "centre_eV": -4.37, "lower_mark_eV": -6.7, "upper_mark_eV": -2.8}}, "shares_within_0.3_eV_of_the_valence_band_top_percent": {"Tc 4d": 60, "F 2p": 38, "the rest": 2}, "shares_within_0.3_eV_of_the_conduction_band_bottom_percent": {"Tc 4d": 80, "F 2p": 16, "the rest": 4}, "shares_of_the_highest_filled_state_percent": {"Tc 4d": 59, "F 2p": 40, "the rest": 1}, "shares_of_the_lowest_empty_state_percent": {"Tc 4d": 80, "F 2p": 14, "the rest": 6}}, "ground_state": {"method": "r²SCAN", "program": "our DFT code", "energy_above_hull_meV_per_atom": 33, "magnetic_order": "antiferromagnetic"}, "notes_on_the_results": {"notes": ["The highest energy at which Rb 4p holds most of the states is −8.65 eV, with no empty range between that and the next filled states.", "The remaining notes are on the crystal's structure and ground state.", "The crystal's relaxation moved far from the starting structure.", "The crystal lies 33 meV per atom above another structure of this formula, one built by analogy in space group P2_12_12_1.", "Without a U, the gap in r²SCAN of a compound with moments on an open d shell can be several times too narrow."]}, "run_times": {"this_property": ["Our DFT code, r²SCAN single point with density of states (14 atoms, 100 k-points, 800-point k-mesh for the density of states, spin-polarised): 2.6 min on 16 vCPUs (Intel Xeon)."]}}